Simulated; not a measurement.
{"formula": "Ti2Rh5Ge", "space_group": "Pbam", "property": "electric field gradients and quadrupole couplings", "method": {"name": "r²SCAN", "program": "dft", "known_error": "In our tests on 74 crystals, 83 quadrupole couplings of various elements lay typically 10% from the measured ones, and within 25% four times in five, though small ones can be far off."}, "notes": ["The gradients are for atoms at rest. Vzz is the tensor's principal value of largest size. A coupling is the size of eQVzz/h, for the isotope's tabulated quadrupole moment Q (Stone, IAEA, INDC(NDS)-0833, 2021). A site's number counts its element's sites in the structure's order."], "caution": "Some of these results are doubtful; see the notes after them.", "values": {"sites": {"Ti": {"Vzz_1e21_V_per_m2": -1.45, "asymmetry": 0.12, "Vzz_axis": "at 39° to its shortest bond (to Rh)", "isotope": "49Ti", "quadrupole_coupling_size_MHz": 8.67, "highest_NQR_line_MHz": 1.86}, "Rh1": {"Vzz_1e21_V_per_m2": -4.62, "asymmetry": 0.74}, "Rh2": {"Vzz_1e21_V_per_m2": -3.47, "asymmetry": 0.92}, "Rh3": {"Vzz_1e21_V_per_m2": -4.41, "asymmetry": 0.62}, "Ge": {"Vzz_1e21_V_per_m2": 6.05, "asymmetry": 0.42, "isotope": "73Ge", "quadrupole_coupling_size_MHz": 28.7, "highest_NQR_line_MHz": 4.71}}}, "structure": {"cell": {"a": 5.376, "b": 10.552, "c": 3.938}, "sites": [["Ti", "4g", 0.1787, 0.1408, 0], ["Rh", "2b", 0, 0, 0.5], ["Rh", "4g", 0.193, 0.3906, 0], ["Rh", "4h", 0.0685, 0.7439, 0.5], ["Ge", "2d", 0, 0.5, 0.5]], "relaxed_in": "r²SCAN", "starting_structure": "a calculated one from the Alexandria database"}, "ground_state": {"method": "r²SCAN", "program": "dft", "energy_above_hull_meV_per_atom": 0, "magnetic_order": "none"}, "notes_on_the_results": {"notes": ["Among the atoms of Ti, Vzz lies along 2 different directions.", "At Rh1, Rh2, Rh3 and Ge, a coarser mesh of k-points may change the gradient by up to a quarter, or by 0.04 × 10²¹ V/m² where it is small.", "Where the asymmetry is near 1, Vzz's sign and axis say little."]}, "run_times": {"this_property": ["r²SCAN single point with electric field gradients, 2 runs (16 atoms): 28 s (768 k-points) and 28 s (420 k-points) on 16 vCPUs (AMD EPYC)."]}}